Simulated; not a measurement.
{"formula": "FrW3Cl9", "space_group": "P-3", "property": "a calculation that gave no result", "of": {"calculation": "a fit to the energies of spin orders", "settings": {"transition": "Curie"}}, "method": {"name": "a fit to the energies of spin orders, for the crystal as relaxed in r²SCAN+U+rVV10 (U = 3 eV on W)", "program": "The DFT code for the ground state"}, "notes": ["The remaining notes are on the crystal's structure and ground state.", "Nearly all the compounds of Fr from which the hull is built are copies of like elements' compounds, so a missing competing phase is likelier than usual.", "The magnetic orders were compared without spin–orbit coupling, which is strong on W, and can change which is lowest.", "r²SCAN+U+rVV10 can choose the wrong magnetic order, or give one to a crystal that really has none."], "caution": "The crystal's structure or ground state is in some doubt; see the notes after the results.", "structure": {"cell": {"a": 9.41, "c": 8.63}, "sites": [["Fr", "2d", "1/3", "2/3", 0.1241], ["W", "6g", 0.0381, 0.2076, 0.6461], ["Cl", "6g", 0.0411, 0.227, 0.1761], ["Cl", "6g", 0.0789, 0.434, 0.8072], ["Cl", "6g", 0.1445, 0.7286, 0.5001]], "relaxed_in": "r²SCAN+U+rVV10 (U = 3 eV on W)", "starting_structure": "a guess, made by putting other elements into another crystal's structure, with its cell estimated from like compounds, by learned potentials and a fit to DFT's volumes"}, "ground_state": {"method": "r²SCAN+U+rVV10", "program": "dft", "energy_above_hull_meV_per_atom": 128, "magnetic_order": "ferrimagnetic"}, "notes_on_the_results": {"notes": ["The calculation in r²SCAN+U+rVV10 (U = 3 eV on W) gave no ordering temperature. The couplings were to be fitted to the energies of collinear orders. 14 runs were made, in cells of up to 52 atoms, of which 6 are left out, for moments that changed their sizes or directions. The k-meshes have 8 to 18 points. The order's distortion, which is averaged out of the structure, is left out of these runs too. It lowers the calculated order, so the model can understate that order's stability and its ordering temperature. That leaves too few to fix the couplings, so there are no values. Spins that turn over or change size with their order don't follow a Heisenberg model.", "The remaining notes are on the crystal's structure and ground state.", "The crystal's relaxation moved far from the starting structure.", "The lowest calculated mixture of competing phases rests on the fitted energy of W, with which that metal's compounds are usually off by 0.1 eV for each of its atoms, and seldom by over 0.3. Alloys and other metal-rich compounds of W are left out in r²SCAN+U+rVV10, and one of them might lower the mixture.", "Its opposed W moments are equal, as in an antiferromagnet, and it counts as ferrimagnetic only because the cell that was calculated lacks the symmetry that relates their sites in the structure that is given.", "In its magnetic order, a distortion shifts atoms by up to 0.08 Å, which is averaged out in the structure that is given.", "The gap in r²SCAN+U+rVV10 may be too narrow, but a U on Mo or W can also open a gap in a crystal that is really a metal.", "A U works against bonds between atoms of Mo or W, and favours moments in their place: in our tests with r²SCAN, it removed the pairs of MoO₂'s measured structure, and took the real La₂Mo₂O₇ from 9 to 67 meV per atom above the hull. Here such atoms have moments and lie near enough to bond, so those moments, the structure and any gap may be false, and the crystal may seem more stable than it is."]}, "run_times": {"this_calculation": ["r²SCAN+U+rVV10 single point, 14 runs (spin-polarised): from 87 s (26 atoms, 18 k-points) to 42 min (52 atoms, 12 k-points) on 16 vCPUs (Intel Xeon), summing to 2.5 h."]}}